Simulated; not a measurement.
{"material": "amorphous MgAl₂O₄", "defect": "interstitial Na", "method": "These results are calculated by density functional theory, in the hybrid HSE06 unless a key names another functional. The film is modelled by 6 periodic cells, with no surface, which were chosen from 8 for a low energy and a wide gap. First the learned potential PET-MAD-S 1.6 quenched them from the melt at about 60 K/ps, with springs to keep hot anions from pairing. r²SCAN then aged each by keeping whichever of over 100 local disturbances lowered it, and r²SCAN+rVV10 relaxed it to zero stress. Plain r²SCAN then relaxed its atoms once more. Each site is a random hollow of a cell. The film only relaxes about the defect, and isn't melted or annealed with it, so an impurity that was there during growth may be bonded otherwise. The search can move the defect by a bond or more, and to another place at each charge. Our plane-wave PAW DFT code relaxed each charge at fixed volume and spin, first in r²SCAN (500 eV) from distorted starts and from the neighbouring charges' structures, and then in HSE06 (450 eV) from the best of those, at the k-point (¼, ¼, ¼), with Γ too for the band edges. Spin–orbit coupling and zero-point motion are left out. Charged cells have Kumagai and Oba's correction, and vertical levels that of Gake et al., both in our own code, with the film's dielectric constants from perturbation theory in r²SCAN, at Γ in one to three of its cells.", "known_error": "In our tests, mostly on vacancies, H and main-group guests in oxides and nitrides, a site's thermodynamic level in HSE06 moved by 0.05 eV in VASP at the same structures (root mean square), by 0.2 in a cell four times as large, and by 0.2 with 60% more starts, which moved a mean of six sites by 0.1. Most hardly moved, and a few by 1 eV or more. Those starts moved HSE06's vertical levels by 0.4 eV, and formation energies in both HSE06 and r²SCAN by 0.2, apart from two sites in Si₃N₄. Where we compared them, HSE06's gaps of such cells lay from about 1.5 eV under measured ones (SiO₂ and AlN) to about 1 over (Nb₂O₅), so whether a level near an edge is in a real film's gap isn't settled.", "check_against_measurements": "In HSE06, eleven vertical levels in amorphous oxides were 0.9 eV from measured absorption, photoemission and detrapping energies (root mean square), which misses our bar of 0.6, though an absorption also has the attraction that these leave out. The error in a change was 1.2 eV, against 2.1 for predicting none. HSE06's thermodynamic levels in two silicate glasses failed against redox potentials in melts: under 80% of pairs were in order, and changes were worse than predicting none. A melt compensates each charge and these cells don't, and the errors follow the defect's charge, by about 1 eV for each unit.", "definitions": "A level is the Fermi level at which two relaxed charges are equal in energy, whatever barrier lies between them. A vertical level keeps the atoms of its first charge, and has no attraction between electron and hole. Each method's edges are its own highest filled and lowest empty levels of the same cell with nothing added. They can be tail states, and they and the film's own traps can lie on the miscoordinated atoms that a fast quench leaves. U is the level at which a charge gains an electron less that at which it loses one. It is given only at sites where every carrier is on or beside the defect, and the spin on the Na changes in both steps with no bond between anions made or broken, so its mean needn't be the difference of the mean levels. A carrier counts as spread if under about half of it lies in a sphere of 15 atoms' volume. So small a cell can't hold a shallow, hydrogen-like state. A state with no unpaired electron is spin-restricted. Each method has its own state of each charge, which is the lowest that it found, except that one with a spread carrier has to be 0.7 eV lower to count, and one with a carrier trapped elsewhere 0.5 eV. Charges that weren't tried can be lower, as the film itself can trap further carriers. A bond is any contact within 0.45 Å of the covalent radii's sum that no third atom bridges at over 80°. Formation energies have the Fermi level at the method's own valence edge, and exchange atoms with bcc Na. They leave out what the glass itself gained, where undoing the defect shows a gain. If the Na held all the change, its formal valence would be the charge. An atom's spin or share is that in its Voronoi cell.", "charges_tried": ["+1", "0"], "site": "2 of 6", "place_angstrom": [7.43, 1.9, 4.78], "the_host_cells_atoms_by_number_of_bonds_in_r2scan": {"Al": {"4": 19, "5": 10, "6": 1}, "Mg": {"4": 4, "5": 9, "6": 2}, "O": {"3": 37, "4": 21, "5": 2}}, "structure_before_relaxing_made_from_the_r2scan_host": {"lattice_angstrom": [[10.56, -0.087, -0.079], [-0.087, 10.398, -0.064], [-0.079, -0.064, 10.537]], "positions_angstrom": {"Al1": [5.94, 4.64, 3.95], "Al2": [5.95, 8.76, 10.22], "Al3": [5.32, 10.09, 2.38], "Al4": [1.57, 4.06, 5.1], "Al5": [8.89, 0.0, 6.68], "Al6": [9.71, 3.0, 6.85], "Al7": [7.87, 10.24, 4.1], "Al8": [3.29, 1.62, 6.0], "Al9": [7.21, 6.09, 9.44], "Al10": [3.18, 3.06, 10.16], "Al11": [3.85, 9.22, 8.39], "Al12": [7.29, 5.31, 6.71], "Al13": [7.19, 7.39, 4.43], "Al14": [5.62, 9.8, 5.71], "Al15": [7.66, 0.69, 9.35], "Al16": [1.58, 4.3, 8.34], "Al17": [3.23, 5.03, 2.87], "Al18": [1.91, 7.24, 1.39], "Al19": [8.94, 4.17, 0.92], "Al20": [9.5, 0.74, 1.58], "Al21": [7.02, 2.3, 2.41], "Al22": [2.99, 9.63, 4.07], "Al23": [2.11, 7.1, 7.51], "Al24": [0.29, 9.25, 0.01], "Al25": [0.28, 5.65, 2.69], "Al26": [8.62, 8.23, 8.34], "Al27": [1.85, 6.88, 4.58], "Al28": [1.07, 2.92, 1.7], "Al29": [1.96, 0.83, 8.61], "Al30": [5.17, 1.2, 8.77], "Mg31": [10.23, 6.02, 9.62], "Mg32": [6.69, 2.31, 6.57], "Mg33": [3.83, 2.1, 2.9], "Mg34": [4.25, 4.38, 7.03], "Mg35": [10.3, 2.08, 9.4], "Mg36": [4.41, 6.1, 9.24], "Mg37": [8.94, 4.28, 4.41], "Mg38": [4.57, 6.79, 5.51], "Mg39": [6.35, 3.65, 9.91], "Mg40": [0.56, 1.37, 4.51], "Mg41": [9.75, 6.82, 6.17], "Mg42": [5.39, 6.77, 1.65], "Mg43": [0.98, 9.42, 6.35], "Mg44": [2.75, 0.15, 0.73], "Mg45": [10.33, 8.89, 3.32], "O46": [0.87, 0.31, 9.89], "O47": [1.13, 6.06, 8.43], "O48": [6.85, 2.01, 8.51], "O49": [5.71, 8.7, 1.39], "O50": [0.41, 5.51, 4.59], "O51": [5.92, 5.77, 0.06], "O52": [4.77, 2.57, 9.85], "O53": [8.52, 5.19, 10.15], "O54": [1.61, 4.31, 2.65], "O55": [6.11, 6.34, 3.42], "O56": [0.61, 6.15, 0.96], "O57": [1.29, 9.89, 4.38], "O58": [5.68, 4.97, 5.69], "O59": [5.03, 10.1, 7.43], "O60": [9.62, 1.39, 7.53], "O61": [6.12, 9.73, 3.87], "O62": [10.45, 3.32, 0.46], "O63": [2.68, 2.33, 1.16], "O64": [8.12, 0.9, 2.69], "O65": [4.63, 2.36, 6.94], "O66": [4.52, 8.06, 9.48], "O67": [2.53, 2.45, 4.56], "O68": [10.39, 3.8, 8.21], "O69": [9.96, 8.0, 9.45], "O70": [9.0, 1.08, -0.07], "O71": [9.61, 8.75, 6.77], "O72": [0.25, 1.66, 2.55], "O73": [1.13, 7.42, 6.07], "O74": [-0.03, 3.13, 5.34], "O75": [9.53, 0.26, 4.97], "O76": [7.96, 9.85, 8.13], "O77": [8.36, 6.48, 7.75], "O78": [3.07, 4.66, 9.46], "O79": [8.13, 3.71, 6.42], "O80": [8.14, 6.05, 5.21], "O81": [3.52, 0.34, 9.36], "O82": [7.22, 0.48, 5.85], "O83": [3.3, 7.98, 4.54], "O84": [6.11, 8.03, 5.73], "O85": [5.53, 1.43, 2.25], "O86": [2.94, 5.44, 4.57], "O87": [2.28, 4.03, 6.73], "O88": [1.94, 0.85, 6.87], "O89": [2.26, 8.82, 7.86], "O90": [4.11, 0.25, 5.17], "O91": [1.86, 2.53, 9.07], "O92": [3.5, 10.23, 2.47], "O93": [10.05, 9.51, 1.48], "O94": [7.49, 3.19, 0.99], "O95": [1.05, 7.36, 3.04], "O96": [9.29, 4.79, 2.52], "O97": [6.24, 5.06, 8.22], "O98": [1.91, 8.72, 0.55], "O99": [3.41, 6.4, 1.8], "O100": [7.15, 3.38, 3.81], "O101": [6.13, 0.09, 10.0], "O102": [7.28, 7.84, 9.6], "O103": [3.73, 6.42, 7.29], "O104": [4.6, 3.99, 2.98], "O105": [8.44, 8.5, 3.86], "Na106": [7.43, 1.9, 4.78]}}, "gap_in_hse06_ev": 5.35, "gap_in_r2scan_ev": 4.29, "levels": [{"charges": "+1/0", "above_valence_edge_in_hse06_ev": 5.31, "below_conduction_edge_in_hse06_ev": 0.04, "above_valence_edge_in_r2scan_ev": 4.42, "notes_on_hse06": ["Here a carrier lies mainly on the film's atoms beyond the defect's first neighbours at charge 0, in a trap that the film has anyway or that the defect made."]}], "states_in_hse06": [{"charge": "+1", "unpaired_electrons": 0, "lowest_of_the_charges_tried_at_fermi_levels": "below 5.31 eV", "formation_energy_in_r2scan_ev": -2.04, "correction_included_in_hse06_ev": 0.34, "bonds_of_the_added_Na": "O at 2.13, O at 2.16, O at 2.23, O at 2.30, O at 2.38, O at 2.41 Å", "unpaired_electrons_tried_in_either_method": [0], "starts": {"HSE06": 1, "r²SCAN": 7}, "largest_force_ev_per_angstrom": 0.018, "relaxed_positions_of_atoms_that_moved_over_0.15_angstrom": {"Al30": [5.17, 1.13, 8.94], "Mg32": [6.58, 2.34, 6.71], "Mg34": [4.14, 4.41, 6.83], "Mg37": [9.03, 4.61, 4.34], "O65": [4.61, 2.47, 6.77], "O100": [7.19, 3.47, 3.69], "Na106": [8.55, 2.13, 4.63]}}, {"charge": "0", "unpaired_electrons": 1, "carriers": "some trapped elsewhere in the film", "lowest_of_the_charges_tried_at_fermi_levels": "above 5.31 eV", "formation_energy_in_r2scan_ev": 2.38, "bonds_of_the_added_Na": "O at 2.14, O at 2.19, O at 2.25, O at 2.31, O at 2.39, O at 2.40 Å", "atoms_with_most_spin": [{"atom": "Mg32", "spin": 0.2, "from_the_added_atom_angstrom": 2.8, "bonds": "O at 1.97, O at 2.10, O at 2.10, O at 2.18 Å"}], "unpaired_electrons_tried_in_either_method": [1], "starts": {"HSE06": 2, "r²SCAN": 12}, "largest_force_ev_per_angstrom": 0.016, "relaxed_positions_of_atoms_that_moved_over_0.15_angstrom": {"Al7": [7.85, 10.1, 4.05], "Al25": [0.37, 5.67, 2.56], "Mg32": [6.5, 2.34, 6.6], "Mg37": [9.04, 4.61, 4.29], "O56": [0.74, 6.19, 0.87], "O65": [4.48, 2.31, 7.18], "O96": [9.34, 4.92, 2.4], "O100": [7.29, 3.53, 3.61], "Na106": [8.52, 2.12, 4.65]}}]}